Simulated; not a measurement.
{"formula": "InSn2Bi", "space_group": "P4/mmm", "property": "band gap", "method": {"name": "HSE06, without phonons or spin–orbit coupling, but for the values that name the coupling", "program": "dft", "known_error": "In our tests HSE06 closed several narrow gaps, of up to 0.3 eV, and an optical one of 0.75 eV. A zero can also be false where the real crystal has a lower symmetry."}, "caution": "The crystal's structure or ground state is in some doubt; see the notes after the results.", "values": {"band_gap_eV": 0.0, "band_gap_with_spin_orbit_eV": 0.0}, "structure": {"cell": {"a": 4.809, "c": 4.833}, "sites": [["In", "1a", 0, 0, 0], ["Sn", "2e", 0, 0.5, 0.5], ["Bi", "1c", 0.5, 0.5, 0]], "relaxed_in": "r²SCAN+rVV10", "starting_structure": "a calculated one from the Alexandria database"}, "ground_state": {"method": "r²SCAN+rVV10", "program": "dft", "energy_above_hull_meV_per_atom": 162, "band_gap_eV": 0.0, "band_gap_with_spin_orbit_eV": 0.0, "magnetic_order": "none"}, "notes_on_the_results": {"notes": ["When HSE06 is made self-consistent with spin–orbit coupling, there is still no gap.", "The remaining notes are on the crystal's structure and ground state.", "The crystal's relaxation moved far from the starting structure."]}, "run_times": {"this_property": ["HSE06 single point with band energies (4 atoms, 128 k-points, bands at 4 k-points): 41 s on 16 vCPUs (AMD EPYC).", "r²SCAN+SOC single point with band energies (4 atoms, 250 k-points, with a search for the band edges over many further k-points): 6 s on 16 vCPUs (AMD EPYC).", "HSE06+SOC single point (4 atoms, 128 k-points): 85 s on 16 vCPUs (AMD EPYC).", "r²SCAN single point, 2 runs (4 atoms): 5 s (5×5×5 k-mesh) and 13 s (1,800 k-points) on 4 vCPUs (AMD EPYC).", "r²SCAN single point with band energies (4 atoms, 392 k-points, bands at 193 k-points): 12 s on 4 vCPUs (AMD EPYC).", "Together these used 37 vCPU-minutes."]}}